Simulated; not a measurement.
{"material": "amorphous Ge₃₅Ga₁₈Te₂₆Se₂₁", "nominal_atomic_percent": {"Ga": 18.0, "Ge": 35.0, "Se": 21.0, "Te": 26.0}, "how_its_cells_were_made": "A learned potential (a NEP) cooled 6 melts of about 100 atoms (starting temperature 1200 K) at 0.7 K/ps, under 0.3 GPa, and another, PET-MAD, annealed them. VASP, in r²SCAN+rVV10 without spin, then relaxed each glass's atoms and volume at 0 K. The melts were cooled under a load, which was chosen to bring six trial glasses near their measured densities. So fast a quench leaves more disorder than a real glass has, and the composition may really crystallise or unmix.", "cells": 6, "density": {"method": "The volume that VASP's r²SCAN+rVV10 gave after the learned potential's quench.", "known_error": "It was about 4% under the measured density in 32 chalcogenide glasses and films.", "g_per_cm3": 5.15}, "thermal_conductivity": {"method": "Calculated by the harmonic theory of Allen and Feldman, in r²SCAN+rVV10 without spin, by our plane-wave PAW DFT code. That relaxed each cell's atoms again at its volume, to 0.003 eV/Å, and found its force constants by perturbation theory, at 420 eV and Γ. They were interpolated to 4×4×4 wavevectors, with the long-ranged forces of the Born charges. Those forces are left out in cells 1, 2 and 5, and the levels there are smeared by 0.05 eV. A mode's diffusivity sums its couplings to the others by the heat flux, and we gave that sum's delta function a Gaussian's standard deviation of 0.4 to 0.42 meV, which is four spacings of the lower half of the modes. The modes have Bose–Einstein statistics, and the structure is frozen at every temperature. Anharmonicity, the long free paths of sound waves, any electrons' heat and a film's interfaces are left out.", "known_error": "It usually reads low, and it failed its check on changes. For about 35 chalcogenide glasses and films at room temperature, it gave a median of about 0.75 of the measured value, and 0.6 to 1.15 for eight in ten. Most bulk selenides read about 0.7, as did Ge₂Sb₂Te₅, the best-measured film, while one laboratory's films and two Te-rich glasses mostly read high. It followed the changes among bulk Ge–Ga–Se glasses, but among like tellurides it did worse than assuming none. Other temperatures are unchecked, and many such glasses soften or crystallise below 600 K.", "numerical_tests": "In tests on about ten chalcogenide cells, another k-point moved the value at 300 K by up to 4%, and the recommended 500 eV by about 1% at most. Leaving out the Born charges' forces lowered it by 2 to 6%. VASP's force constants, with our own sum, gave 7% more in one cell. Twice the atoms moved GeSe₂'s by −1 ± 3%.", "at_300_k_w_per_m_k": 0.191, "its_standard_error_over_the_cells": 0.003, "by_cell_at_300_k_w_per_m_k": {"1": 0.203, "2": 0.187, "3": 0.195, "4": 0.195, "5": 0.182, "6": 0.184}, "thermal_diffusivity_at_300_k_mm2_per_s": 0.136, "by_temperature_w_per_m_k": {"100 K": 0.171, "150 K": 0.183, "200 K": 0.187, "250 K": 0.19, "300 K": 0.191, "400 K": 0.192, "500 K": 0.193, "600 K": 0.193}, "notes_on_the_results": {"cautions": ["Cell 1: Its response to a field was very uneven, or off by over 10% by the program's estimate, so it was run again without the field."]}}, "minimum_thermal_conductivity": {"method": "Cahill and Pohl's formula, for comparison, with the speeds of sound from Voigt's averages of VASP's r²SCAN+rVV10 elastic constants. For those a learned potential proposed how the ions follow a strain.", "known_error": "It reads high. For about 35 chalcogenides, the value at 300 K was a median 1.3 times the measured one, and 1.1 to 2.1 for eight in ten. Such cells' Young's moduli average about 14% under the measured ones, so the speeds are probably a little low.", "longitudinal_and_transverse_speeds_km_per_s": [2.95, 1.64], "at_300_k_w_per_m_k": 0.36, "at_high_temperature_w_per_m_k": 0.37}, "thermodynamics": {"method": "Our harmonic sums over the same r²SCAN+rVV10 modes of our DFT code, at constant volume.", "known_error": "They weren't checked against measurements. They leave out anharmonicity, expansion, the glass transition and the configurational entropy.", "heat_capacity_j_per_g_k": {"100 K": 0.205, "150 K": 0.241, "200 K": 0.258, "250 K": 0.267, "300 K": 0.272, "400 K": 0.277, "500 K": 0.28, "600 K": 0.281}, "vibrational_entropy_at_300_k_j_per_k_and_mole_of_atoms": 41.1, "zero_point_energy_mev_per_atom": 25.1}, "vibrations": {"method": "Our sums over the same harmonic r²SCAN+rVV10 modes and Allen–Feldman diffusivities of our DFT code, with the cells pooled. A participation ratio is 1 where all atoms share a mode's energy equally.", "known_error": "They weren't checked against measurements. In four cells of various glasses, VASP's wavenumbers agreed within about 5 cm⁻¹ (root mean square). So small a cell describes the lowest band poorly, and overstates a localised mode's participation ratio.", "columns": ["per cent of the modes", "their mean diffusivity in mm²/s", "per cent of the conductivity at 300 K", "their mean participation ratio at Γ", "per cent of the infrared intensity at Γ, by the Born charges of cells 3, 4 and 6"], "by_wavenumber_per_cm": {"0 to 20": [0.9, 0.962, 6.7, 0.17, 0.1], "20 to 40": [6.6, 0.366, 18.6, 0.41, 1.8], "40 to 60": [11.3, 0.259, 22.3, 0.46, 3.0], "60 to 80": [13.2, 0.206, 20.6, 0.5, 3.9], "80 to 100": [10.7, 0.147, 11.9, 0.47, 5.1], "100 to 120": [6.2, 0.092, 4.3, 0.33, 7.0], "120 to 140": [5.9, 0.074, 3.2, 0.28, 7.2], "140 to 160": [6.8, 0.06, 3.0, 0.23, 11.1], "160 to 180": [7.1, 0.05, 2.6, 0.22, 10.4], "180 to 200": [7.0, 0.041, 2.1, 0.21, 11.9], "200 to 220": [6.8, 0.042, 2.0, 0.2, 11.6], "220 to 240": [6.5, 0.032, 1.4, 0.17, 10.1], "240 to 260": [5.0, 0.024, 0.8, 0.14, 10.4], "260 to 280": [4.1, 0.014, 0.4, 0.09, 5.3], "280 to 300": [1.6, 0.006, 0.1, 0.06, 1.1], "300 to 320": [0.2, 0.001, 0.0, 0.04, 0.1]}}, "dielectric_response": {"method": "Perturbation theory in r²SCAN+rVV10 by our DFT code, on one shifted k-point, with the ions' part from the harmonic modes at Γ. One soft mode can dominate that part in a cell, so these are medians over cells 3, 4 and 6.", "known_error": "These weren't checked against measurements, and defect levels in a quenched cell's gap can inflate them. In 99 chalcogenide cells the electronic constant was a median 6% above that of a method in VASP, and the static one 9%. In cells 3, 4 and 6, the program warned that the k-points may be too few for this response.", "electronic_dielectric_constant": 13.1, "static_dielectric_constant": 21.4, "mean_born_charges_e": {"Ga": 2.49, "Ge": 1.38, "Se": -2.12, "Te": -1.78}}, "run_times": ["r²SCAN+rVV10 relaxation, perturbation theory with a field and Allen–Feldman sums in our DFT code, 4 runs (100 atoms): 2,523 to 3,837 s each on 16 vCPUs (AMD EPYC).", "r²SCAN+rVV10 relaxation, perturbation theory and Allen–Feldman sums in our DFT code, 3 runs (100 atoms): 3,326 to 3,497 s each on 16 vCPUs (AMD EPYC)."]}